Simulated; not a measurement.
{"formula": "FeRhPd6", "space_group": "P4/mmm", "property": "orbital make-up of the electronic states", "method": {"name": "r²SCAN, with Löwdin's projections of the states", "program": "our DFT code", "known_error": "In our tests on 61 crystals, our DFT code and VASP agreed within 0.05 eV on a centre and 1 point on a share nine times in ten, but another choice of orbitals often changes a share by 10 to 60% of itself, and typically moves a centre by 0.1 eV, or by 0.3 for an early metal's d and 0.7 for a metal's p."}, "notes": ["Our DFT code projects the states on free atoms' orbitals, made orthogonal by Löwdin's method, and our own script averages over energy, so counts and shares are approximate.", "A shell's centre is the mean energy of the middle 80% of its filled states, over all its element's atoms, and its marks are the means around their 10% and 90% points. Its count includes its share of the bonds, so a formally empty shell has one too.", "Energies are from the Fermi level, and states are counted down to −12 eV. A shell may have gaps between its marks, so its centre is a mean and needn't be a level. Weight in a distant band can pull a mark far out, and the centre too.", "Densities of states are of both spins, and are converged to about 5%, except beside narrow peaks and in dips. Those at the Fermi level are averaged over about 0.1 eV, so beside a steep edge they take in its tail.", "The rest of the states lies in shells that aren't named, such as most elements' outer s, or in no orbital, as between the atoms. Most metals' empty p shells aren't projected on, so their neighbours' counts and shares take in part of that weight.", "The remaining notes are on the crystal's structure and ground state.", "r²SCAN puts the magnetic metals Cr, Fe and Co too low in energy beside many of their compounds, so one that has been made can seem unstable, most of all where that element is among its competing phases.", "r²SCAN can give a metal moments that are too large, or that the real one lacks, and can choose the wrong order."], "caution": "The crystal's structure or ground state is in some doubt; see the notes after the results.", "structure": {"cell": {"a": 3.878, "c": 7.754}, "sites": [["Fe", "1a", 0, 0, 0], ["Rh", "1b", 0, 0, 0.5], ["Pd", "1c", 0.5, 0.5, 0], ["Pd", "1d", 0.5, 0.5, 0.5], ["Pd", "4i", 0, 0.5, 0.2452]], "relaxed_in": "r²SCAN", "starting_structure": "a calculated one from the Alexandria database"}, "values": {"filled_shells": {"Fe 3d": {"electrons_per_atom": 6.3, "centre_eV": -4.01, "lower_mark_eV": -5.5, "upper_mark_eV": -1.2}, "Rh 4d": {"electrons_per_atom": 8.2, "centre_eV": -2.29, "lower_mark_eV": -4.8, "upper_mark_eV": -0.4}, "Pd 4d": {"electrons_per_atom": 9.3, "centre_eV": -2.93, "lower_mark_eV": -5.0, "upper_mark_eV": -0.8}}, "states_at_the_fermi_level_per_eV_per_atom": 0.94, "mean_states_per_eV_per_atom_in_ranges_from_the_fermi_level": {"−1.5 to 0 eV": 1.35, "−0.3 to 0 eV": 1.0, "0 to 0.3 eV": 0.96, "0 to 1.5 eV": 0.75}, "shares_at_the_fermi_level_percent": {"Pd 4d": 55, "Rh 4d": 27, "Fe 3d": 10, "the rest": 8}, "states_at_the_fermi_level_per_eV_per_atom_of_its_element": {"Fe 3d": 0.74, "Rh 4d": 2.01, "Pd 4d": 0.7}}, "ground_state": {"method": "r²SCAN", "program": "our DFT code", "energy_above_hull_meV_per_atom": 68, "magnetic_order": "ferromagnetic"}, "notes_on_the_results": {"notes": ["Within 1.5 eV of the Fermi level the density of states, per eV and atom and averaged over about 0.1 eV, is highest (1.80) at the lower end of that range. Within 1.5 eV of the Fermi level it is lowest (0.33) at the upper end of that range.", "The remaining notes are on the crystal's structure and ground state.", "The ground state leaves out spin–orbit coupling, which is strong on Rh, and can change or remove the moments, and with them the order and any gap."]}, "run_times": {"this_property": ["Our DFT code, r²SCAN single point with density of states (8 atoms, 405 k-points, 2,601-point k-mesh for the density of states, spin-polarised): 30 s on 16 vCPUs (AMD EPYC)."]}}